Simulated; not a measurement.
{"formula": "Ce2S3", "space_group": "Pnma", "property": "a calculation that gave no result", "of": {"calculation": "harmonic phonons", "settings": {"functional": "r2SCAN", "listed": true}}, "method": {"name": "harmonic phonons, for the crystal as relaxed in r²SCAN", "program": "dft"}, "notes": ["The remaining notes are on the crystal's structure and ground state.", "r²SCAN leaves the 4f electron of trivalent Ce at the Fermi level, which can make an insulator a metal. A partly filled 4f shell has several states in r²SCAN, and a calculation can end in one that is up to 0.1 eV per atom above the lowest.", "r²SCAN can give a metal moments that are too large, or that the real one lacks, and can choose the wrong order."], "caution": "The crystal's structure or ground state is in some doubt; see the notes after the results.", "structure": {"cell": {"a": 7.572, "b": 4.098, "c": 15.665}, "sites": [["Ce", "4c", 0.1375, 0.25, 0.2074], ["Ce", "4c", 0.2631, 0.25, 0.9577], ["S", "4c", 0.0123, 0.25, 0.392], ["S", "4c", 0.1507, 0.25, 0.7803], ["S", "4c", 0.3732, 0.25, 0.5682]], "relaxed_in": "r²SCAN", "starting_structure": "a measured one from the Crystallography Open Database"}, "ground_state": {"method": "r²SCAN", "program": "dft", "energy_above_hull_meV_per_atom": 0, "magnetic_order": "ferromagnetic", "kind_of_order_is_decided_in_this_method": false}, "notes_on_the_results": {"notes": ["It was stopped before it finished.", "The remaining notes are on the crystal's structure and ground state.", "Learned potentials relaxed some other structures of this formula and put them higher, and DFT didn't calculate them, so one may still be lower.", "The magnetic order is undecided, since the lowest states are too close to rank with confidence.", "The ground state's bands, in r²SCAN, touch or overlap only slightly, and that functional can close a real gap."]}, "run_times": {"this_calculation": ["r²SCAN single point, 18 runs (20 atoms, 96 k-points, spin-polarised): 8.3 to 82 min each on 16 vCPUs, summing to 18 h.", "r²SCAN single point, with its SCF unconverged, 59 runs (spin-polarised): from 36 min (20 atoms, 96 k-points) to 82 min (40 atoms, 48 k-points) on 16 vCPUs, summing to 64 h.", "Together these used 1317 vCPU-hours."]}}